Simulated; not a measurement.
{"formula": "LiYCu2P2", "space_group": "P-3m1", "property": "phonon-limited electrical resistivity", "method": {"name": "Harmonic phonons and their coupling to the electrons by linear response in r²SCAN, without spin–orbit coupling, and then the Boltzmann equation, whose result our own script scales to the converged plasma energy", "program": "dft", "known_error": "In our tests it gave 0.35 to 1.6 times the measured resistivities of 37 compounds, and typically 0.85 times."}, "notes": ["The mesh of phonons stands for a supercell 12 Å wide. The electrons' smearing of 0.4 eV, with which the phonons were calculated, can hide a weak charge-density wave. For the sums over the Fermi surface, the phonons and their coupling were interpolated onto a much denser mesh.", "The resistivity that is given without an axis is the inverse of the conductivity's mean over directions, the mean free path is a mean too, and the plasma energy a root mean square.", "In our tests on 20 superconductors, λ in r²SCAN was typically 1.5 times the value inferred from experiment."], "structure": {"cell": {"a": 3.964, "c": 6.599}, "sites": [["Li", "1a", 0, 0, 0], ["Y", "1b", 0, 0, 0.5], ["Cu", "2d", "1/3", "2/3", 0.1689], ["P", "2d", "1/3", "2/3", 0.7634]], "relaxed_in": "r²SCAN", "starting_structure": "a calculated one from the Materials Project"}, "values": {"resistivity_300K_microohm_cm": 40, "resistivity_by_axis_300K_microohm_cm": {"a": 40, "c": 41}, "resistivity_rise_300K_percent_per_K": 0.37, "resistivity_77K_microohm_cm": 6.0, "resistivity_of_8nm_wire_along_best_of_three_axes_300K_microohm_cm": 160, "current_weighted_mean_free_path_300K_nm": 25, "drude_lifetime_300K_fs": 37, "electronic_thermal_conductivity_by_wiedemann_franz_300K_W_per_m_K": 18, "plasma_energy_eV": 1.8, "plasma_energy_by_axis_eV": {"a": 1.8, "c": 1.9}, "root_mean_square_fermi_speed_1e6_m_per_s": 0.61, "states_of_both_spins_at_fermi_level_per_eV_per_atom": 0.05, "electron_phonon_coupling_lambda": 0.11, "transport_electron_phonon_coupling": 0.12, "phonon_energy_below_which_half_of_the_transport_coupling_lies_meV": 16, "phonon_energy_below_which_half_of_the_resistivity_at_77K_lies_meV": 12}, "ground_state": {"method": "r²SCAN", "program": "dft", "energy_above_hull_meV_per_atom": 0, "magnetic_order": "none"}, "notes_on_the_results": {"notes": ["In μΩ cm, the resistivity is 1207 times the transport coupling, λ_tr, over the square of the plasma energy in eV, times 0.94 for how fully 300 K excites the phonons, and times 0.97 for the rest: the current favours the states that scatter least, and the bands change within kT of the Fermi level. The rise with temperature and the value at 77 K are by Ziman's formula, which at 77 K lay 10 to 80% above the full Boltzmann equation in our tests.", "The wire is a square one along c, the best of three directions at right angles, whose walls scatter every electron diffusely. Wires in other directions may differ: in our two tests on cubic metals, they gave up to 7% more in NiAl, and about twice as much in ReO₃.", "The mean free path isn't scaled to the converged plasma energy, and its convergence with the mesh for the Fermi surface wasn't checked. With an eighth of the points on the mesh for the Fermi surface, the resistivity comes out 2% lower, and changes by up to 2% along single directions, and the wire's differs by under 1%. The full mesh's density of states is within 3% of the converged one. The phonons' own mesh wasn't refined. At q = (0.5, 0, 0) and q = (0.5, 0, 0.5) in the reciprocal axes of the cell that is given, where a distortion would double the primitive cell, the phonons are merely interpolated, so an instability there could be missed."]}, "run_times": {"this_property": ["r²SCAN single point, 2 runs (6 atoms): 4 s (144 k-points) and 7 s (1,176 k-points) on 4 vCPUs (AMD EPYC).", "r²SCAN relaxation (6 atoms, 450 k-points, 2 steps): 14 s on 4 vCPUs (Intel Xeon).", "r²SCAN DFPT electron–phonon coupling with its ground state, Boltzmann resistivity and Eliashberg equations (6 atoms, 486 k-points, 18-point q-mesh, 9,216-point fine k- and q-mesh): 15 min on 60 vCPUs (Intel Xeon).", "Together these used 15 vCPU-hours."]}}